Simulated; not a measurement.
{"formula": "Al2GeTe", "space_group": "I-42d", "property": "Seebeck coefficient against doping and temperature", "of": {"carriers": "holes"}, "method": {"name": "Boltzmann equation at a constant relaxation time, on HSE06's bands with spin–orbit coupling, as our own script fitted them to its levels and r²SCAN's", "program": "The DFT code and BoltzTraP2 26.3.1", "known_error": "In our only tests with gaps over 1 eV in r²SCAN, on three oxides and TiCoSb, whose gaps reach 2.2 eV, it fell short of all 14 measured coefficients, typically by a third."}, "notes": ["BoltzTraP2 interpolated the bands from 221 k-points that symmetry leaves distinct, and misses further points near the edges by about 1 meV.", "Each mass is that of one parabolic band with as many holes and the same conductivity or Seebeck coefficient.", "The values without an axis are for grains of all orientations side by side.", "While one sign of carrier conducts, the coefficient depends on how the relaxation time changes with energy, and not on its length. The second set of values has scattering in proportion to the density of states, which in doped crystals missed measurements by more, nearly always falling short, and sometimes had the wrong sign.", "Doping only moves the Fermi level in the static crystal's bands, which is crude at 10²¹ per cm³. Phonon drag and polarons are left out, and whether the crystal can be so doped or so heated isn't calculated.", "The remaining notes are on the crystal's structure and ground state.", "The gap in r²SCAN+rVV10 is typically 20 to 30% too narrow, by our tests.", "With spin–orbit coupling a gap in r²SCAN+rVV10 is usually too narrow, so it needn't be nearer the real one than the gap without."], "values": {"net_doping_per_cm3": [1e+18, 1e+19, 1e+20, 1e+21], "seebeck_coefficient_microvolt_per_K": {"300 K": [413, 241, 121, 45], "600 K": [574, 380, 208, 84], "900 K": [654, 457, 270, 117]}, "seebeck_coefficient_with_scattering_by_density_of_states_microvolt_per_K": {"300 K": [282, 116, 52, 20], "600 K": [433, 245, 107, 38], "900 K": [525, 331, 162, 56]}, "seebeck_coefficient_by_axis_microvolt_per_K": {"a": {"300 K": [406, 236, 121, 44], "600 K": [571, 378, 208, 83], "900 K": [652, 456, 269, 114]}, "c": {"300 K": [433, 255, 122, 46], "600 K": [580, 385, 210, 88], "900 K": [658, 461, 273, 124]}}, "conductivity_over_relaxation_time_1e18_per_ohm_m_s": {"300 K": [0.062, 0.58, 5.2, 45], "600 K": [0.053, 0.52, 5.0, 44], "900 K": [0.049, 0.48, 4.7, 42]}, "conductivity_over_relaxation_time_by_axis_1e18_per_ohm_m_s": {"a": {"300 K": [0.069, 0.63, 5.5, 48], "600 K": [0.056, 0.56, 5.3, 47], "900 K": [0.052, 0.52, 5.0, 45]}, "c": {"300 K": [0.048, 0.47, 4.5, 39], "600 K": [0.045, 0.44, 4.3, 39], "900 K": [0.042, 0.42, 4.1, 38]}}, "undoped_seebeck_coefficient_microvolt_per_K": {"900 K": -131}, "undoped_seebeck_coefficient_with_scattering_by_density_of_states_microvolt_per_K": {"900 K": -52}, "undoped_seebeck_coefficient_by_axis_microvolt_per_K": {"a": {"900 K": -170}, "c": {"900 K": -17}}, "undoped_conductivity_over_relaxation_time_1e18_per_ohm_m_s": {"900 K": 0.00098}, "undoped_conductivity_over_relaxation_time_by_axis_1e18_per_ohm_m_s": {"a": {"900 K": 0.0011}, "c": {"900 K": 0.00076}}, "undoped_carriers_of_each_sign_per_cm3": {"900 K": 8700000000000000.0}, "fermi_level_below_the_valence_band_top_eV": {"300 K": [-0.05, 0.02, 0.12, 0.34], "600 K": [-0.18, -0.06, 0.09, 0.33], "900 K": [-0.34, -0.16, 0.03, 0.31]}, "conductivity_mass_in_electron_masses": {"300 K": [0.45, 0.49, 0.55, 0.62], "600 K": [0.54, 0.54, 0.56, 0.64], "900 K": [0.58, 0.58, 0.59, 0.66]}, "seebeck_mass_in_electron_masses": {"300 K": [0.54, 0.63, 0.98, 1.5], "600 K": [0.93, 0.96, 1.1, 1.5], "900 K": [1.2, 1.2, 1.2, 1.5]}, "highest_power_factor_over_relaxation_time_1e10_W_per_m_K2_s": {"300 K": 9.3, "600 K": 32, "900 K": 58}, "doping_at_that_power_factor_per_cm3": {"300 K": 7e+20, "600 K": 7e+20, "900 K": 9e+20}, "seebeck_coefficient_at_that_power_factor_microvolt_per_K": {"300 K": 54, "600 K": 98, "900 K": 126}, "with_a_coefficient_of_at_least_100_microvolt_per_K": {"highest_power_factor_over_relaxation_time_1e10_W_per_m_K2_s": {"300 K": 8.2, "600 K": 32}, "doping_at_that_power_factor_per_cm3": {"300 K": 2e+20, "600 K": 7e+20}, "seebeck_coefficient_at_that_power_factor_microvolt_per_K": {"300 K": 101, "600 K": 101}}, "gap_of_these_bands_eV": 1.45}, "structure": {"cell": {"a": 5.963, "c": 11.924}, "sites": [["Al", "8d", 0.207, 0.25, 0.125], ["Ge", "4a", 0, 0, 0], ["Te", "4b", 0, 0, 0.5]], "relaxed_in": "r²SCAN+rVV10", "starting_structure": "a calculated one from the Alexandria database"}, "ground_state": {"method": "r²SCAN+rVV10", "program": "dft", "energy_above_hull_meV_per_atom": 0, "magnetic_order": "none"}, "notes_on_the_results": {"notes": ["The bands are r²SCAN's, corrected by a fit to HSE06's own levels at 42 k-points. Near the edges the fit misses a point that is left out of it by about 3 meV, on average.", "The bands have a gap of 1.45 eV, against a gap of 1.20 eV in r²SCAN with spin–orbit coupling.", "Within 0.3 eV of their top, the valence bands have maxima at Γ (one valley) and at Γ (one valley, 0.09 eV lower).", "The undoped values hang on the gap, and the coefficient above all on the assumption that electrons and holes have the same relaxation time. At 900 K they hold only for a perfect crystal, since a real one's defects can outnumber so few carriers. At 300 and 600 K the gap is too wide for the sums to give them.", "The highest power factor is sought among the dopings of 10¹⁷ to 10²¹ per cm³ that give the coefficient the carriers' own sign, and leave the Fermi level within 0.5 eV of the gap. At 300 and 600 K its coefficient is under 100 μV/K in size, so the carriers' own conduction of heat would leave a poor thermoelectric."]}, "run_times": {"this_property": ["r²SCAN single point, 2 runs (8 atoms): 4 s (75 k-points) and 7 s (200 k-points) on 4 vCPUs (Intel Xeon 6975P-C).", "r²SCAN single point with band energies, 2 runs (8 atoms, 75 k-points): 8 s (bands at 23 k-points) and 28 s (bands at 49 k-points) on 4 vCPUs (Intel Xeon).", "r²SCAN+SOC single point with band energies, 3 runs (8 atoms, 75 k-points): from 14 s (bands at 27 k-points) to 28 s (bands at 120 k-points) on 16 vCPUs (AMD EPYC), summing to 69 s.", "r²SCAN+SOC single point with band energies, 4 runs (8 atoms, 75 k-points): from 12 s (bands at 4 k-points) to 15 s (bands at 8 k-points) on 4 vCPUs (AMD EPYC), summing to 54 s.", "Gaussian-process model of a hybrid's correction to the bands, 3 runs: 2 s each on 4 vCPUs (AMD EPYC), summing to 6 s.", "HSE06+SOC single point with band energies, 2 runs (8 atoms, 32 k-points, light settings): 86 s (bands at 15 k-points) and 2.1 min (bands at 19 k-points) on 16 vCPUs (AMD EPYC).", "BoltzTraP2, band interpolation and Boltzmann transport (8 atoms, 20 bands, 221 irreducible k-points): 16 s on 4 vCPUs (AMD EPYC).", "BoltzTraP2, band interpolation and search for valleys (8 atoms, 20 bands, 221 irreducible k-points): 11 s on 4 vCPUs (AMD EPYC).", "Together these used 85 vCPU-minutes."]}}